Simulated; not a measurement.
{"formula": "Ca2Cu6Sb5", "space_group": "I4/mmm", "property": "plasma frequency and Fermi velocity", "method": {"name": "r²SCAN", "program": "The DFT code and BoltzTraP2 26.3.1", "known_error": "In our tests on 28 metals, its plasma frequencies missed the measured ones by 13% in the median and were mostly too high, most of all in the magnets Fe and FeSn, at 1.7 and 2.6 times the measured."}, "notes": ["BoltzTraP2 interpolated the bands from 1300 irreducible k-points. The sums over the Fermi surface are at 300 K, without spin–orbit coupling. The plasma frequency is Drude's, unscreened. All electrons are taken to have one mean free path λ, which isn't calculated. Correlations that make electrons heavier are left out."], "values": {"plasma_frequency_eV": 3.12, "rms_fermi_velocity_1e5_m_per_s": 5.97, "resistivity_times_mean_free_path_1e-16_ohm_m2": 32.4, "lowest_plasma_frequency_eV": 2.69, "highest_plasma_frequency_eV": 3.32, "resistivity_times_mean_free_path_along_best_axis_1e-16_ohm_m2": 29.6, "resistivity_times_mean_free_path_along_worst_axis_1e-16_ohm_m2": 40.0}, "structure": {"cell": {"a": 4.426, "c": 27.895}, "sites": [["Ca", "4e", 0, 0, 0.1439], ["Cu", "4d", 0, 0.5, 0.25], ["Cu", "8g", 0, 0.5, 0.0506], ["Sb", "2a", 0, 0, 0], ["Sb", "4e", 0, 0, 0.2989], ["Sb", "4e", 0, 0, 0.4012]], "relaxed_in": "r²SCAN", "starting_structure": "a calculated one from the Open Quantum Materials Database"}, "ground_state": {"method": "r²SCAN", "program": "dft", "energy_above_hull_meV_per_atom": 105, "magnetic_order": "none"}, "notes_on_the_results": {"notes": ["The plasma frequency is 3.32 eV in the ab plane and 2.69 along c, with a root mean square of 3.12. On their own k-mesh, these sums have 0.22 states per eV and atom at the Fermi level.", "The resistivity times λ is 29.6 × 10⁻¹⁶ Ω m² in the ab plane and 40.0 along c, with a harmonic mean of 32.4."]}, "run_times": {"this_property": ["r²SCAN single point with band energies, 8 runs (13 atoms, 243 k-points): from 7 s (bands at 108 k-points) to 55 s (bands at 320 k-points) on 16 vCPUs, summing to 4.9 min.", "BoltzTraP2, band interpolation and Boltzmann transport, 4 runs (13 atoms, 7 bands): from 4 s (35 irreducible k-points) to 14 s (1,300 irreducible k-points) on 4 vCPUs (Intel Xeon), summing to 28 s.", "Together these used 80 vCPU-minutes."]}}